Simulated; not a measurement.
{"formula": "HfAuZn2", "space_group": "Cmcm", "property": "electric field gradients and quadrupole couplings", "method": {"name": "r²SCAN", "program": "dft", "known_error": "These runs use's own PAW data, which differ from the ground state's."}, "notes": ["The gradients are for atoms at rest. Vzz is the tensor's principal value of largest size. A coupling is the size of eQVzz/h, for the isotope's tabulated quadrupole moment Q (Stone, IAEA, INDC(NDS)-0833, 2021).", "Spin–orbit coupling is left out, which can move the gradients at and beside Hf and Au. In our tests it moved some heavy elements' by next to nothing, and Bi's in Bi₂Se₃ by over half."], "caution": "Some of these results are doubtful; see the notes after them.", "structure": {"cell": {"a": 4.255, "b": 9.806, "c": 6.395}, "sites": [["Hf", "4c", 0, 0.0825, 0.25], ["Au", "4c", 0, 0.7927, 0.25], ["Zn", "8f", 0, 0.3805, 0.0528]], "relaxed_in": "r²SCAN", "starting_structure": "a calculated one from the Alexandria database"}, "values": {"sites": {"Hf": {"Vzz_1e21_V_per_m2": -7.87, "asymmetry": 0.9, "isotope": "177Hf", "quadrupole_coupling_size_MHz": 642, "highest_NQR_line_MHz": 126}, "Au": {"Vzz_1e21_V_per_m2": 13.1, "asymmetry": 0.75, "Vzz_axis": "along c", "isotope": "197Au", "quadrupole_coupling_size_MHz": 173, "highest_NQR_line_MHz": 94.3}, "Zn": {"Vzz_1e21_V_per_m2": 1.54, "asymmetry": 0.17, "isotope": "67Zn", "quadrupole_coupling_size_MHz": 4.53, "highest_NQR_line_MHz": 1.35}}}, "ground_state": {"method": "r²SCAN", "program": "dft", "energy_above_hull_meV_per_atom": 21, "magnetic_order": "none"}, "notes_on_the_results": {"notes": ["By Löwdin's projections in the DFT code, Au's d orbitals hold 9.61 electrons, and dxy + dx²−y² − (dxz + dyz)/2 − dz² is −0.05, with z along the axis of Vzz. These counts move charge from anions to cations, so they compare only between sites with like neighbours, and to about 0.03 electron. A positive imbalance makes Vzz more positive, but uneven p orbitals, which aren't counted, often outweigh it.", "The gradient at Au is less sure than the known error says. Those of linear gold(I) were 11 to 38% too small, and those of square-planar gold(III) up to 1.9 mm/s off, most of all where the measured one is near zero.", "At Hf and Zn, a coarser mesh of k-points may change the gradient by up to a quarter, or by 0.04 × 10²¹ V/m² where it is small.", "Where the asymmetry is near 1, Vzz's sign and axis say little."]}, "run_times": {"this_property": ["r²SCAN single point with electric field gradients (8 atoms, 3,000 k-points): 94 s on 4 vCPUs (Intel Xeon).", "r²SCAN single point with electric field gradients on a coarser k-mesh as a check (8 atoms, 1,350 k-points): 87 s on 4 vCPUs (Intel Xeon).", "r²SCAN single point (8 atoms, 648 k-points): 34 s on 4 vCPUs (AMD EPYC).", "Together these used 14 vCPU-minutes."]}}